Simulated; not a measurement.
{"formula": "TlThF5", "space_group": "P2_1/c", "property": "Bader charges", "method": {"name": "r²SCAN, with Bader's analysis of the density", "program": "our DFT code", "known_error": "In our tests on over 100 crystals, our DFT code's and VASP's mean charges of an element differed by 0.01 e in the median, and by about 0.3 e at most, in perchlorates, where our DFT code's match a calculation with all the electrons."}, "notes": ["A Bader charge is not an oxidation state: in a salt it's usually smaller, and in an alloy it also counts how the atoms share the space.", "Our own script averages the atoms' charges, and gives any maximum of the density on a bond between two like atoms of a non-metal or metalloid to those atoms.", "The values leave out spin–orbit coupling.", "The remaining notes are on the crystal's structure and ground state.", "Without spin–orbit coupling, the gap in r²SCAN of a halide of Tl or Pb is typically about 10% too narrow.", "With spin–orbit coupling a gap in r²SCAN is usually too narrow, so it needn't be nearer the real one than the gap without."], "structure": {"cell": {"a": 8.086, "b": 7.209, "c": 8.951, "beta": 117.8}, "sites": [["Tl", "4e", 0.0781, 0.1306, 0.3475], ["Th", "4e", 0.415, 0.6556, 0.6379], ["F", "4e", 0.1048, 0.683, 0.5025], ["F", "4e", 0.328, 0.1393, 0.2136], ["F", "4e", 0.3349, 0.0786, 0.9271], ["F", "4e", 0.342, 0.5211, 0.1413], ["F", "4e", 0.364, 0.7037, 0.8751]], "relaxed_in": "r²SCAN", "starting_structure": "a calculated one from the Materials Project"}, "values": {"mean_charges_e": {"Tl": 0.9, "Th": 3.05, "F": -0.79}, "mean_basin_volumes_Å3": {"Tl": 29.4, "Th": 16.0, "F": 14.0}}, "ground_state": {"method": "r²SCAN", "program": "our DFT code", "energy_above_hull_meV_per_atom": 0, "magnetic_order": "none"}, "run_times": {"this_property": ["Our DFT code, r²SCAN single point with Bader charges (28 atoms, 90 k-points): 22 s on 16 vCPUs (AMD EPYC)."]}}